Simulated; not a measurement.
{"formula": "Y3PdPtAgIn3", "space_group": "P-6", "property": "orbital make-up of the electronic states", "method": {"name": "r²SCAN, with Löwdin's projections of the states", "program": "our DFT code", "known_error": "In our tests on 61 crystals, our DFT code and VASP agreed within 0.05 eV on a centre and 1 point on a share nine times in ten, but another choice of orbitals often changes a share by 10 to 60% of itself, and typically moves a centre by 0.1 eV, or by 0.3 for an early metal's d and 0.7 for a metal's p."}, "notes": ["Our DFT code projects the states on free atoms' orbitals, made orthogonal by Löwdin's method, and our own script averages over energy, so counts and shares are approximate.", "A shell's centre is the mean energy of the middle 80% of its filled states, over all its element's atoms, and its marks are the means around their 10% and 90% points. Its count includes its share of the bonds, so a formally empty shell has one too.", "Energies are from the Fermi level, and states are counted down to −12 eV, or −17 for Y 4d, In 5s and In 5p. A shell may have gaps between its marks, so its centre is a mean and needn't be a level. Weight in a distant band can pull a mark far out, and the centre too.", "Densities of states are of both spins, and are converged to about 5%, except beside narrow peaks and in dips. Those at the Fermi level are averaged over about 0.1 eV, so beside a steep edge they take in its tail.", "The rest of the states lies in shells that aren't named, such as most elements' outer s, or in no orbital, as between the atoms. Most metals' empty p shells aren't projected on, so their neighbours' counts and shares take in part of that weight.", "The d shell of Y is wide enough to take in part of the neighbours' states, so its weight in the filled states and at the Fermi level can be too high.", "These states are calculated without spin–orbit coupling, which would split In 5p and Pt 5d."], "structure": {"cell": {"a": 7.812, "c": 3.765}, "sites": [["Y", "3j", 0.0794, 0.3412, 0], ["Pd", "1b", 0, 0, 0.5], ["Pt", "1d", "1/3", "2/3", 0.5], ["Ag", "1e", "2/3", "1/3", 0], ["In", "3k", 0.3953, 0.327, 0.5]], "relaxed_in": "r²SCAN", "starting_structure": "a calculated one from the Open Quantum Materials Database"}, "values": {"filled_shells": {"Y 4d": {"electrons_per_atom": 2.0, "centre_eV": -2.35, "lower_mark_eV": -5.6, "upper_mark_eV": -0.3}, "Pd 4d": {"electrons_per_atom": 9.3, "centre_eV": -3.19, "lower_mark_eV": -3.8, "upper_mark_eV": -2.3}, "Pt 5d": {"electrons_per_atom": 9.0, "centre_eV": -3.43, "lower_mark_eV": -4.2, "upper_mark_eV": -2.3}, "Ag 4d": {"electrons_per_atom": 9.7, "centre_eV": -5.53, "lower_mark_eV": -6.4, "upper_mark_eV": -4.7}, "In 5s": {"electrons_per_atom": 1.2, "centre_eV": -5.86, "lower_mark_eV": -7.7, "upper_mark_eV": -2.0}, "In 5p": {"electrons_per_atom": 2.4, "centre_eV": -2.41, "lower_mark_eV": -5.7, "upper_mark_eV": -0.4}}, "states_at_the_fermi_level_per_eV_per_atom": 0.48, "mean_states_per_eV_per_atom_in_ranges_from_the_fermi_level": {"−1.5 to 0 eV": 0.53, "−0.3 to 0 eV": 0.57, "0 to 0.3 eV": 0.4, "0 to 1.5 eV": 0.4}, "shares_at_the_fermi_level_percent": {"Y 4d": 47, "In 5p": 31, "Pt 5d": 4, "Pd 4d": 2, "In 5s": 2, "Ag 4d": 1, "the rest": 13}, "states_at_the_fermi_level_per_eV_per_atom_of_its_element": {"Y 4d": 0.68, "Pd 4d": 0.11, "Pt 5d": 0.17, "Ag 4d": 0.042, "In 5s": 0.03, "In 5p": 0.44}}, "ground_state": {"method": "r²SCAN", "program": "our DFT code", "energy_above_hull_meV_per_atom": 0, "magnetic_order": "none"}, "notes_on_the_results": {"notes": ["Within 1.5 eV of the Fermi level the density of states, per eV and atom and averaged over about 0.1 eV, is highest (0.66) at the upper end of that range. Within 1.5 eV of the Fermi level it is lowest (0.24) at +0.70 eV."]}, "run_times": {"this_property": ["Our DFT code, r²SCAN single point with density of states (9 atoms, 360 k-points, 1,700-point k-mesh for the density of states): 34 s on 16 vCPUs (AMD EPYC)."]}}